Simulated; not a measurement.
{"fragment": "SiH3SiHSiH3", "formula": "Si3H7", "covered_by": "Cl*, 8 in the cell, or 6.9 a nm²", "face": "NiSi(111)", "about": "Part of a network of reactions for the thermal atomic layer deposition of NiSi on itself. The slab was cut from the crystal at rev-vdW-DF2's lattice (a = 5.156, b = 3.364, c = 5.600 Å), and is 8.2 Å thick, with its lowest 57% of atoms held and Ni and Si outermost. In rev-vdW-DF2 it had the lowest surface energy, by only 1 to 3%, of 39 endings of 9 low-index faces that aren't polar, each in its smallest cell, at chemical potentials midway between those of the film's equilibria with its two neighbouring solids. In rev-vdW-DF2's tests of this slab with Cl, CO and an adatom, a finer k-mesh than the energies' moved an energy of adsorption by up to 0.01 eV (0.8%), a wider cell (where the site was the same) by 0.009 eV (0.7%), and more held layers by 0.03 eV (2.3%), where the percentages are of those energies' mean size.", "method": "Plane-wave PAW DFT in our DFT code. rev-vdW-DF2 made the structures and vibrations, from starts that learned potentials proposed, and r²SCAN+rVV10, optB88-vdW and RPBE are single points on those structures. optB88-vdW is close kin to rev-vdW-DF2, so their agreement shows little. RPBE has no dispersion, so it binds large fragments too weakly, to the slab and to each other. A star marks what is adsorbed. Energies are electronic, with no zero-point energy unless they say so. PET-MAD ran with D3 dispersion. The slab is Ni42Si48, with its lowest 51 atoms held, in a cell of 1.16 nm² by 25 Å, with a dipole correction. Its k-mesh is 2×2 shifted for structures and 3×3 shifted for energies, which are extrapolated from a Gaussian smearing of 0.2 eV. Each energy had a search for lower electronic states. rev-vdW-DF2's also tested for a magnet, and the other methods have spin only where it found one. In a bond or a structure the slab's atoms are marked (s) and the layer's (l), and z is from the slab's highest atom under the layer alone. Atoms count as bonded within 1.22 times the sum of their covalent radii plus 0.1 Å, and hollows of different stacking aren't told apart. Wavenumbers are with the slab held still, so by the reduced mass the stretch of a bond to one of its atoms is too low, by up to about half where that atom is much the lighter. The layer is held still too, so the stretch of a heavy atom's bond to one of its light atoms can be several times too low. The layer's copies are spectators, and whatever the equation names is added to them. Every structure has that same count, which stay whole on the slab but are arranged anew, and its energy is taken against the layer alone, as its own search arranged it, which needn't be the lowest way. What is added can squeeze the spectators into the rest of a small cell, which can cost more than on a wide face at this coverage. Only a metal atom that is added, bare or in a complex, may bond to spectators, and not if one of its ligands is their like. Any other bond to one counts as another species, and so as another step. Whether such a layer would form, or last at a process's temperature, isn't tested here.", "the_layer_alone_in_rev-vdW-DF2": {"copies_by_their_bonds": {"Cl to 1 Si": 6, "Cl to 1 Ni and 1 Si": 2}}, "known_errors": ["Against 9 binding energies of H, O and small molecules on Ru, Rh and Ir, derived from measurements, the mean absolute error was 0.33 eV (29% of the mean size) in rev-vdW-DF2, 0.49 (43%) in r²SCAN+rVV10, 0.33 (29%) in optB88-vdW and 0.29 (25%) in RPBE. In rev-vdW-DF2, all of them were too strong. RPBE's error is mostly that of NH₃ and two alkanes, which it binds too weakly or not at all. In rev-vdW-DF2, 7 differences between them of over 0.2 eV (0.61 on average) were 25% off, and 100% had the right sign. So rev-vdW-DF2 missed our pass mark (0.2 eV and 25%, with differences under 50% off and 85% right in sign). Trends between faces are barely tested. No measured case had a halogen, a precursor or a large ligand, or was on Mo or a compound.", "That check is of clean faces. Among spectators only two values were checked, water's binding among O on Ru and CO's barrier to burning among O on Rh (with 0.44 of a layer, against the measured 0.5), and the mean absolute error was 0.18 eV (20% of the mean size) in rev-vdW-DF2, 0.33 (37%) in r²SCAN+rVV10, 0.18 (21%) in optB88-vdW and 0.27 (30%) in RPBE. These are too few for a pass.", "A lower arrangement may exist. A fragment that is no step's reactant has seldom had such a start.", "Of 161 random states and tops on covered faces, a search twice as long from another seed found one lower by over 0.1 eV for 29 (18%), by 1.12 eV at most, and only a higher one for 25. It found one for 1 of the 2 that had none.", "In 14 random cases with no spin in the narrower cells, VASP's r²SCAN+rVV10 gave the saddles' heights over their two ends within 0.008 eV of this program's on average (1.0% of their mean size), and 0.04 eV at worst."], "search": "The learned potential PET-MAD relaxed 62 starts, and then 32 changes to the lowest. Some were set aside, as it bonded to a spectator (10 starts); a spectator rose out of contact with the slab (2 starts). Another learned potential relaxed the lowest again. DFT relaxed 2 of the proposed structures.", "reaction": "3 SiH4(g) → SiH3SiHSiH3* + 2.5 H2(g)", "its_energy_eV": {"covered": {"rev-vdW-DF2": -0.47, "r²SCAN+rVV10": -0.56, "optB88-vdW": -0.43, "RPBE": 1.14, "range": "1.70 eV, 262% of their mean size (0.13 eV without RPBE)", "signs": "differ, but only by RPBE's"}, "clean": {"rev-vdW-DF2": -1.17, "r²SCAN+rVV10": -1.23, "optB88-vdW": -1.2, "RPBE": -0.31}}, "rise_from_the_clean_face_eV": {"rev-vdW-DF2": 0.7, "r²SCAN+rVV10": 0.67, "optB88-vdW": 0.77, "RPBE": 1.45, "range": "0.78 eV, 87% of their mean size (0.10 eV without RPBE)", "signs": "agree"}, "in_rev-vdW-DF2": {"bonded": "Si to 1 Ni and 1 Si; H to 1 Ni", "bonded_on_the_clean_face": "Si to 1 Si", "bonds_to_the_slab_Å": {"Si5–Si(s)": [2.38], "Si5–Ni(s)": [2.47], "H6–Ni(s)": [1.64]}, "own_bonds_Å": {"Si1–H2": 1.5, "Si1–H3": 1.49, "Si1–H4": 1.48, "Si1–Si5": 2.37, "Si5–H6": 1.61, "Si5–Si7": 2.37, "Si7–H8": 1.49, "Si7–H9": 1.5, "Si7–H10": 1.49}, "bader_charge_e": 0.2, "bader_charges_e": {"Si1": 2.05, "Si5": 0.39, "Si7": 2.07}, "work_function_eV": {"the_layer_alone": 5.57, "with_it": 5.3}, "wavenumbers_cm-1": "54 95 107 112 130 183 200 277 333 385 422 471 478 512 526 597 809 834 903 908 914 919 1298 1544 2124 2131 2158 2177 2200 2208", "to_the_nearest_spectators_Å": ["H6–Cl(l) 2.68", "Si1–Cl(l) 3.34", "Si7–Cl(l) 3.40"], "structure_Å": "Si1 0.00 0.00 3.44; H2 1.14 0.00 4.41; H3 -1.22 0.52 4.13; H4 -0.22 -1.38 2.95; Si5 0.73 1.57 1.83; H6 -0.67 2.25 1.40; Si7 1.44 3.28 3.31; H8 2.69 2.90 4.02; H9 0.31 3.25 4.29; H10 1.53 4.64 2.71; Si(s) 1.11 0.59 -0.30; Ni(s) -0.42 2.35 -0.22; Cl(l) -3.21 1.55 1.93; Cl(l) 2.50 -1.53 1.86; Cl(l) 4.23 4.69 1.97"}, "run_times": ["a search for a fragment's layers with the learned potential PET-MAD (106 atoms): 2,197 s on 16 vCPUs (AMD EPYC).", "anneals by molecular dynamics, and relaxations with a learned potential, and not DFT (98 atoms): 112 s on one shared H100.", "relaxations with a learned potential, and not DFT, 2 runs (98 to 108 atoms): 1 s each on one shared H100.", "rev-vdW-DF2 relaxation of a slab in our DFT code, 6 runs (98 to 108 atoms): 70 to 116 s each on 16 vCPUs (AMD EPYC).", "rev-vdW-DF2 single point on a slab in our DFT code, with a search for lower electronic states, 3 runs (98 to 108 atoms): 60 to 374 s each on 16 vCPUs (AMD EPYC, Intel Xeon).", "a search for a fragment's poses with the learned potential PET-MAD (100 atoms): 498 s on 16 vCPUs (AMD EPYC).", "a search for a fragment's poses among spectators with the learned potential PET-MAD (108 atoms): 442 s on 16 vCPUs (AMD EPYC).", "r²SCAN+rVV10 single point on a slab in our DFT code, with a search for lower electronic states, 2 runs (98 to 108 atoms): 278 to 565 s each on 16 vCPUs (AMD EPYC, Intel Xeon).", "optB88-vdW single point on a slab in our DFT code, with a search for lower electronic states, 2 runs (98 to 108 atoms): 75 to 86 s each on 16 vCPUs (AMD EPYC, Intel Xeon).", "RPBE single point on a slab in our DFT code, with a search for lower electronic states, 2 runs (98 to 108 atoms): 38 to 53 s each on 16 vCPUs (AMD EPYC).", "rev-vdW-DF2 force constants of an adsorbate by finite differences in our DFT code, 2 runs (108 atoms): 458 to 544 s each on 16 vCPUs (AMD EPYC)."]}